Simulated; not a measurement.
{"formula": "Ba8Fe3N8", "space_group": "C2/m", "property": "altermagnetism and spin splitting", "method": {"name": "r²SCAN", "program": "dft", "known_error": "Its classing of a given order agreed with a second analysis for all 137 antiferromagnets in our tests, so it is as sure as the calculated order and structure."}, "notes": ["The remaining notes are on the crystal's structure and ground state.", "A non-collinear magnetic order, of which none was calculated, may be lower.", "r²SCAN can give a metal moments that are too large, or that the real one lacks, and can choose the wrong order.", "r²SCAN puts the magnetic metals Cr, Fe and Co too low in energy beside many of their compounds, so this crystal's energy above the hull may be too high."], "caution": "The crystal's structure or ground state is in some doubt; see the notes after the results.", "structure": {"cell": {"a": 19.754, "b": 5.68, "c": 7.822, "beta": 106.16}, "sites": [["Ba", "4i", 0.097, 0, 0.4582], ["Ba", "4i", 0.1672, 0, 0.9649], ["Ba", "4i", 0.2986, 0, 0.6954], ["Ba", "4i", 0.4697, 0, 0.2336], ["Fe", "2a", 0, 0, 0], ["Fe", "4i", 0.3127, 0, 0.2962], ["N", "4i", 0.0222, 0, 0.7875], ["N", "4i", 0.2302, 0, 0.3312], ["N", "4i", 0.3204, 0, 0.0844], ["N", "4i", 0.3877, 0, 0.4752]], "relaxed_in": "r²SCAN", "starting_structure": "a calculated one from the Materials Project"}, "values": {"is_altermagnet": false, "largest_spin_moment_within_a_sphere_μB": 2.59}, "ground_state": {"method": "r²SCAN", "program": "dft", "energy_above_hull_meV_per_atom": 38, "magnetic_order": "antiferromagnetic"}, "notes_on_the_results": {"notes": ["In the calculated order, spins are opposed in half of the Fe2–Fe2 pairs at 5.36 Å and in half at 5.41 Å. An element's sites are numbered as they come in the structure. The real crystal's pattern can be another.", "It isn't an altermagnet, since a translation takes one spin's atoms to the other's, which makes the two spins' bands the same at every k-point. None of the orders that were searched is one.", "The remaining notes are on the crystal's structure and ground state.", "In its magnetic order, a distortion strains the crystal by up to 0.3% and shifts atoms by up to 0.02 Å, which is averaged out in the structure that is given.", "The ground state's bands, in r²SCAN, touch or overlap only slightly, and that functional can close a real gap."]}}